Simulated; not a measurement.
{"material": "amorphous La₈₁Al₁₄Hf₅ oxynitride with 5% N", "family": "amorphous high-κ oxides", "design": {"base": "La", "second": "Hf", "second_percent": 5, "third": "Al", "third_percent": 14, "fourth": null, "fourth_percent": 0, "nitrogen": 5}, "nominal_atomic_percent": {"Al": 5.63, "Hf": 2.01, "La": 32.56, "N": 2.99, "O": 56.81}, "method": "One cell of this glass, which learned potentials quenched from the melt and DFT then relaxed. One cell's values scatter about the glass's. Springs kept the hot anions from pairing. So fast a quench leaves more disorder than a real glass has, and the composition may really crystallise or unmix. VASP then calculated the cells in r²SCAN+rVV10 at one k-point, without spin. A cell counts as relaxed if no force is over 0.15 eV/Å. A learned potential proposes how the ions follow a strain or a field, and directions in which it slides are pinned. That can leave one cell's modulus a fifth too high. The moduli are Voigt's averages, an upper bound. Neighbours are counted within 1.32 times the cation's usual distance to its three nearest anions, and their means are over the cations. The mean bond length averages each kind of bond's median. The formation energy is from the elements' crystals and molecules, whose runs had their own cutoff and k-meshes, with no correction. The electrons' responses are plain r²SCAN's. The spectrum is of independent electrons on a finer mesh, with the empty bands raised by HSE06's shift. Tauc's line is fitted where α is 30,000 to 200,000 per cm, and no gap is given where it ends well below the cells' lowest transitions. The index is at 633 nm, from ε∞ in a finite field, with that spectrum's dispersion.", "check_against_measurements": {"summary": "Against measurements on dense films and bulk glasses of oxides and oxynitrides, this method's mean error, and its root-mean-square error in a change, were: density 1% low and 5% (45 cases); Young's modulus 18% low and 21% (29 cases); index 1% high and 3% (34 cases); dielectric constant κ 3% low and 37% (76 cases); Tauc gap 13% low and 23% (31 cases, and 1 with no value). Over amorphous materials of all sorts, they were 1% high and 2% for 50 bond lengths, and 1% high and 13% for 53 coordination numbers. No formation energy or thermal conductivity was compared.", "properties": {"density": {"bar": "met", "least_change_taken_as_resolved": "12%"}, "Young's modulus": {"bar": "missed, with an error in a change of 21% (23% among films), against a bar of 11% and 64% for predicting no change", "least_change_taken_as_resolved": "26%"}, "refractive index": {"bar": "missed, with an error in a change of 4.1% among films, against a bar of 3.5% and 19% for predicting no change", "least_change_taken_as_resolved": "7%"}, "dielectric constant κ": {"bar": "missed, with an error in a change of 37% (45% among films), against a bar of 15% and 90% for predicting no change", "least_change_taken_as_resolved": "57%"}, "Tauc gap": {"bar": "missed, with an error in a change of 23%, against a bar of 9% and 39% for predicting no change", "least_change_taken_as_resolved": "26%"}, "mean bond length": {"bar": "missed, with an error in a change of 2.7% among films, against a bar of 2% and 22% for predicting no change", "least_change_taken_as_resolved": "4%"}, "mean coordination number": {"bar": "missed, with an error in a change of 13% (15% among films), against a bar of 10% and 69% for predicting no change", "least_change_taken_as_resolved": "17%"}}}, "known_limit": "In the comparison with measurements, five of nine films with much La or Zr had a calculated κ of 1.6 to 1.8 times the measured one, though two of LaLuO₃ had a third too little. So a rise in κ that comes from adding either may not be real.", "atoms_in_the_cell": {"Al": 6, "Hf": 2, "La": 33, "N": 3, "O": 58}, "density_g_per_cm3": 6.175, "youngs_modulus_gpa": 77.965, "mean_coordination": 6.268, "mean_bond_length_angstrom": 2.395, "formation_energy_ev_per_atom": -3.521, "static_dielectric_constant": 31.203, "refractive_index": 2.088, "tauc_gap_ev": 3.785, "bulk_modulus_gpa": 85.401, "shear_modulus_gpa": 28.922, "electronic_dielectric_constant": 4.2, "hse06_gap_between_levels_at_gamma_ev": 3.236, "failures": [], "structure_from_the_learned_potential": {"cubic_cell_side_angstrom": 11.778, "positions_angstrom": {"Al": [[9.535, 11.176, 9.95], [8.927, 2.0, 4.544], [3.844, 10.978, 7.403], [6.6, 8.603, 2.742], [6.918, 6.006, 1.064], [1.391, 7.604, 11.032]], "Hf": [[0.105, 1.429, 2.645], [9.354, 0.476, 7.327]], "La": [[11.075, 4.318, 4.268], [10.327, 6.566, 10.326], [6.566, 9.965, 8.44], [1.943, 7.622, 2.842], [3.95, 7.48, 9.434], [4.208, 4.593, 0.07], [9.774, 7.404, 2.476], [11.329, 10.399, 4.603], [0.162, 10.038, 0.903], [7.261, 5.142, 4.676], [0.746, 6.798, 6.33], [4.231, 10.14, 0.24], [9.044, 7.494, 6.917], [4.407, 4.611, 7.089], [6.885, 10.573, 4.911], [6.898, 5.331, 9.288], [1.464, 4.593, 9.099], [7.622, 8.527, 11.262], [0.274, 10.034, 8.344], [0.828, 4.679, 0.997], [3.184, 4.305, 3.786], [6.01, 1.691, 6.544], [9.083, 3.814, 0.819], [3.305, 10.799, 3.891], [8.498, 11.204, 1.609], [6.289, 2.266, 2.552], [4.589, 7.934, 5.878], [3.666, 1.848, 9.413], [9.735, 3.883, 7.897], [1.214, 1.715, 6.469], [3.133, 1.483, 1.118], [7.189, 1.862, 10.347], [0.088, 1.698, 10.833]], "N": [[8.469, 3.842, 10.147], [1.247, 3.085, 2.993], [8.825, 2.185, 6.378]], "O": [[6.448, 9.502, 1.256], [11.179, 11.106, 10.55], [1.19, 2.221, 8.823], [7.516, 11.559, 6.954], [10.958, 2.462, 1.083], [7.907, 1.637, 0.834], [1.216, 0.154, 4.093], [9.595, 9.227, 0.693], [8.137, 9.319, 3.372], [5.872, 6.394, 11.46], [0.137, 3.926, 6.59], [5.404, 6.618, 7.904], [2.879, 5.642, 1.891], [10.621, 5.228, 2.126], [4.735, 0.244, 2.413], [0.371, 7.377, 0.662], [8.007, 5.296, 7.041], [8.298, 7.391, 9.262], [11.403, 4.497, 10.6], [5.099, 2.431, 11.275], [2.535, 9.74, 1.954], [6.939, 6.902, 2.584], [10.644, 1.855, 4.206], [7.988, 11.014, 10.732], [6.053, 3.037, 8.339], [8.535, 3.481, 3.629], [3.412, 2.499, 6.794], [0.985, 0.507, 0.996], [5.327, 9.058, 3.849], [5.536, 9.067, 10.303], [3.852, 4.409, 9.391], [2.104, 3.096, 11.4], [7.89, 0.703, 3.865], [3.318, 0.175, 10.988], [5.038, 0.124, 8.389], [6.98, 8.777, 6.437], [4.803, 5.818, 5.033], [11.277, 8.797, 6.492], [4.182, 9.297, 7.826], [11.165, 11.758, 6.679], [4.679, 11.223, 5.822], [2.587, 6.258, 7.53], [2.461, 8.641, 4.936], [10.644, 11.346, 2.472], [2.162, 11.403, 7.516], [0.313, 8.025, 9.683], [1.195, 5.848, 4.31], [9.497, 6.365, 4.742], [8.552, 6.394, 0.44], [2.598, 8.846, 10.99], [10.71, 6.107, 8.014], [4.237, 3.267, 2.111], [6.754, 4.351, 1.472], [2.253, 6.103, 10.775], [5.811, 3.211, 4.808], [9.516, 10.252, 8.46], [9.537, 1.096, 9.224], [11.621, 8.712, 3.099]]}}, "structure_relaxed_by_dft": {"cubic_cell_side_angstrom": 11.776, "positions_angstrom": {"Al": [[9.527, 11.198, 9.943], [8.927, 2.013, 4.55], [3.837, 10.962, 7.406], [6.602, 8.594, 2.738], [6.919, 6.002, 1.04], [1.385, 7.599, 11.041]], "Hf": [[0.111, 1.427, 2.661], [9.351, 0.477, 7.319]], "La": [[11.066, 4.323, 4.277], [10.331, 6.579, 10.332], [6.57, 9.955, 8.426], [1.957, 7.607, 2.837], [3.938, 7.468, 9.44], [4.217, 4.578, 0.074], [9.774, 7.405, 2.479], [11.367, 10.378, 4.617], [0.163, 10.038, 0.908], [7.261, 5.144, 4.693], [0.756, 6.807, 6.319], [4.233, 10.133, 0.228], [9.06, 7.494, 6.917], [4.382, 4.611, 7.107], [6.879, 10.562, 4.898], [6.913, 5.371, 9.274], [1.413, 4.6, 9.079], [7.624, 8.55, 11.267], [0.284, 10.064, 8.352], [0.832, 4.673, 1.004], [3.207, 4.286, 3.804], [6.001, 1.689, 6.524], [9.099, 3.811, 0.794], [3.319, 10.79, 3.892], [8.501, 11.208, 1.626], [6.3, 2.267, 2.535], [4.585, 7.94, 5.881], [3.637, 1.828, 9.398], [9.746, 3.86, 7.94], [1.201, 1.723, 6.404], [3.143, 1.459, 1.128], [7.159, 1.853, 10.334], [0.11, 1.695, 10.846]], "N": [[8.434, 3.842, 10.127], [1.264, 3.079, 3.028], [8.826, 2.203, 6.389]], "O": [[6.451, 9.51, 1.259], [11.166, 11.118, 10.562], [1.169, 2.235, 8.814], [7.517, 11.558, 6.938], [10.978, 2.473, 1.102], [7.929, 1.634, 0.82], [1.235, 0.171, 4.122], [9.595, 9.231, 0.698], [8.136, 9.313, 3.376], [5.854, 6.394, 11.447], [0.176, 3.943, 6.574], [5.403, 6.611, 7.902], [2.896, 5.632, 1.893], [10.626, 5.238, 2.122], [4.77, 0.249, 2.433], [0.362, 7.38, 0.668], [8.022, 5.29, 7.048], [8.315, 7.421, 9.263], [11.357, 4.475, 10.618], [5.083, 2.403, 11.276], [2.553, 9.738, 1.952], [6.953, 6.894, 2.564], [10.651, 1.877, 4.22], [7.978, 11.024, 10.721], [6.0, 3.02, 8.327], [8.534, 3.487, 3.625], [3.398, 2.509, 6.682], [0.99, 0.497, 1.022], [5.313, 9.035, 3.83], [5.537, 9.066, 10.303], [3.796, 4.39, 9.392], [2.096, 3.068, 11.424], [7.889, 0.713, 3.887], [3.284, 0.166, 10.977], [5.029, 0.12, 8.383], [6.995, 8.765, 6.431], [4.808, 5.827, 5.051], [11.267, 8.799, 6.514], [4.153, 9.28, 7.836], [11.16, 11.76, 6.662], [4.687, 11.17, 5.831], [2.578, 6.282, 7.541], [2.439, 8.662, 4.923], [10.64, 11.353, 2.487], [2.16, 11.411, 7.508], [0.318, 8.064, 9.7], [1.211, 5.848, 4.303], [9.52, 6.37, 4.749], [8.548, 6.392, 0.411], [2.613, 8.815, 11.01], [10.738, 6.09, 8.045], [4.235, 3.246, 2.11], [6.751, 4.342, 1.424], [2.211, 6.083, 10.783], [5.832, 3.213, 4.787], [9.501, 10.284, 8.445], [9.529, 1.114, 9.212], [11.622, 8.697, 3.1]]}}, "run_times": ["melt and quench on the learned potential PET-MAD-S 1.6 (with VASP's single points, to correct its pressure), 6 runs (97 to 102 atoms): 6,593 to 16,364 s each on 4 vCPUs (AMD EPYC).", "r²SCAN+rVV10 relaxation in VASP, 6 runs (97 to 102 atoms): 1,093 to 9,157 s each on 16 vCPUs (AMD EPYC, Intel Xeon).", "r²SCAN response to a field in VASP, 4 runs (97 to 102 atoms): 3,300 to 5,521 s each on 16 vCPUs (AMD EPYC).", "r²SCAN+rVV10 force constants in VASP, 4 runs (97 to 102 atoms): 1,170 to 3,433 s each on 16 vCPUs (AMD EPYC).", "r²SCAN+rVV10 elastic constants in VASP, 6 runs (97 to 102 atoms): 2,184 to 5,235 s each on 16 vCPUs (AMD EPYC, Intel Xeon).", "HSE06 levels in VASP, 4 runs (97 to 102 atoms): 561 to 657 s each on 16 vCPUs (AMD EPYC).", "r²SCAN optical spectrum in VASP, 4 runs (97 to 102 atoms): 1,363 to 2,899 s each on 16 vCPUs (AMD EPYC, Intel Xeon)."]}